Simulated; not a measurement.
{"series": "O in place of Te at the dislocations of ZnTe", "what_changes": "the dislocation", "about": "These values are gathered from the members' own records, and the series may have further members that aren't given here. A pair of members is compared in the methods that have both. The methods disagree on it if two put it in opposite orders, each by more than any stated margin, and it's otherwise too close to tell if one is within that margin. Signs are counted likewise. A percentage is null where the mean size is within the margin. Agreement between methods doesn't show that they're right.", "quantities": [{"quantity": "the binding energy at the best place found, with the Fermi level at mid-gap unless a note says otherwise, in eV (positive for attraction)", "methods_and_checks": ["Plane-wave PAW DFT, on periodic arrays of dislocations 1 to 4 nm apart. r²SCAN relaxed the structures, and the other methods are single points. This kind of calculation missed its small check against measurements. In Si, r²SCAN binds neutral O 44% and neutral B 90% more strongly than measured, and neutral Au 53% more weakly, though measurements average over sites. A weaker check of sites, mostly against images of nitride alloys, passed with 9 of 10: in eight cases in GaN, AlN and diamond (four from one experiment) r²SCAN puts the solute on the observed side of the core, as its size alone would, and in GaN it picks the dislocation that gathers more Al, but not the one that gathers more Mg. Binding energies in other hosts, and the charge levels, are unchecked."], "members": [{"member": "30° Shockley partial (Te core)", "r²SCAN": 1.15, "HSE06": 1.16, "dielectric-dependent r²SCAN hybrid": 1.21}, {"member": "30° Shockley partial (Zn core)", "r²SCAN": 0.69, "HSE06": 0.68, "dielectric-dependent r²SCAN hybrid": 0.74}, {"member": "perfect screw dislocation (glide set)", "r²SCAN": 1.21, "HSE06": 1.21, "dielectric-dependent r²SCAN hybrid": 1.27}], "agreement": {"margin": 0.03, "all methods": {"on_each_member's_sign": {"agree": 3, "disagree": 0}, "on_each_pair's_order": {"agree": 3, "disagree": 0}}, "HSE06 against r²SCAN": {"on_each_member's_sign": {"agree": 3, "disagree": 0}, "on_each_pair's_order": {"agree": 3, "disagree": 0}, "mean_difference": 0.0, "mean_absolute_difference_as_percent_of_the_mean_size": 0.7, "mean_absolute_difference_in_changes_between_members_as_percent_of_their_mean_size": 3.8}, "dielectric-dependent r²SCAN hybrid against r²SCAN": {"on_each_member's_sign": {"agree": 3, "disagree": 0}, "on_each_pair's_order": {"agree": 3, "disagree": 0}, "mean_difference": 0.0567, "mean_absolute_difference_as_percent_of_the_mean_size": 5.6, "mean_absolute_difference_in_changes_between_members_as_percent_of_their_mean_size": 1.9}}}]}